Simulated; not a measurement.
{"formula": "Ba6Ag2Zn", "space_group": "Fmmm", "property": "electric field gradients and quadrupole couplings", "method": {"name": "r²SCAN+rVV10", "program": "dft", "known_error": "In our tests on 74 crystals, 83 quadrupole couplings of various elements lay typically 10% from the measured ones, and within 25% four times in five, though small ones can be far off."}, "notes": ["The gradients are for atoms at rest. Vzz is the tensor's principal value of largest size. A coupling is the size of eQVzz/h, for the isotope's tabulated quadrupole moment Q (Stone, IAEA, INDC(NDS)-0833, 2021). A site's number counts its element's sites in the structure's order."], "caution": "Some of these results are doubtful; see the notes after them.", "structure": {"cell": {"a": 5.793, "b": 15.142, "c": 17.406}, "sites": [["Ba", "8h", 0, 0.3737, 0], ["Ba", "16m", 0, 0.1263, 0.1664], ["Ag", "8i", 0, 0, 0.3351], ["Zn", "4a", 0, 0, 0]], "relaxed_in": "r²SCAN+rVV10", "starting_structure": "a calculated one from the Alexandria database"}, "values": {"sites": {"Ba1": {"Vzz_1e21_V_per_m2": 1.04, "asymmetry": 0.11, "isotope": "137Ba", "quadrupole_coupling_size_MHz": 5.96, "highest_NQR_line_MHz": 2.99}, "Ba2": {"Vzz_1e21_V_per_m2": 0.76, "asymmetry": 0.88, "isotope": "137Ba", "quadrupole_coupling_size_MHz": 4.33, "highest_NQR_line_MHz": 2.42}, "Ag": {"Vzz_1e21_V_per_m2": 1.79, "asymmetry": 0.37}, "Zn": {"Vzz_1e21_V_per_m2": 1.55, "asymmetry": 0.0, "Vzz_axis": "along b", "isotope": "67Zn", "quadrupole_coupling_size_MHz": 4.56, "highest_NQR_line_MHz": 1.37}}}, "ground_state": {"method": "r²SCAN+rVV10", "program": "dft", "energy_above_hull_meV_per_atom": 3, "magnetic_order": "none"}, "notes_on_the_results": {"notes": ["At Ba1, Ba2 and Ag, a coarser mesh of k-points may change the gradient by up to a quarter, or by 0.04 × 10²¹ V/m² where it is small.", "Where the asymmetry is near 1, Vzz's sign and axis say little."]}, "run_times": {"this_property": ["r²SCAN+rVV10 single point with electric field gradients, 2 runs (9 atoms): 21 s (648 k-points) and 30 s (1,029 k-points) on 16 vCPUs (AMD EPYC)."]}}